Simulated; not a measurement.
{"formula": "MgAg6Sn2", "space_group": "P4_2/mnm", "property": "Mössbauer parameters", "of": {"nucleus": "119Sn"}, "method": {"name": "r²SCAN", "program": "dft", "known_error": "In our tests its isomer shifts missed 27 measured ones by 0.12 mm/s on average, and its splittings were typically a quarter off, and too large for tin(II)."}, "notes": ["The parameters are for atoms at rest. Velocities are for the γ ray of 23.87 keV. The splitting has the sign of eQVzz, for the excited level's tabulated quadrupole moment Q of −132 mb (Stone, IAEA, INDC(NDS)-0833, 2021).", "The isomer shift is against CaSnO₃ or SnO₂, from the density at the nucleus by a straight line that is fitted to the measured shifts of 27 sites. How well it ranks similar crystals hasn't been tested.", "Spin–orbit coupling is left out, which can move the gradients at and beside Sn. In our tests it moved some heavy elements' by next to nothing, and Bi's in Bi₂Se₃ by over half.", "The remaining notes are on the crystal's structure and ground state.", "r²SCAN puts grey tin, the reference for Sn, about 0.1 eV per atom too far below white tin, the metal (against the real difference in Mehl et al., arXiv:2010.07168). So a metal's formation energy can be about 0.1 eV too high for each Sn atom, as our fit to measured intermetallics also finds, with a wide scatter. That changes its energy above the hull only where elemental Sn is a competing phase."], "structure": {"cell": {"a": 8.924, "c": 4.266}, "sites": [["Mg", "2a", 0, 0, 0], ["Ag", "4f", 0.3351, 0.3351, 0], ["Ag", "8i", -0.0001, 0.3354, 0], ["Sn", "4g", 0.3286, 0.6714, 0]], "relaxed_in": "r²SCAN", "starting_structure": "a calculated one from the Alexandria database"}, "values": {"sites": {"Sn": {"isomer_shift_mm_per_s": 2.05, "quadrupole_splitting_mm_per_s": -0.3, "Vzz_1e21_V_per_m2": 3.66, "asymmetry": 0.02, "Vzz_axis": "at right angles to c"}}}, "ground_state": {"method": "r²SCAN", "program": "dft", "energy_above_hull_meV_per_atom": 45, "magnetic_order": "none"}, "notes_on_the_results": {"notes": ["By Löwdin's projections, Sn's valence shell holds 1.68 s and 3.52 p electrons, of which the p orbital along the axis of Vzz holds 1.13 electrons, and the two across it 1.19 each on average. These counts move charge from anions to cations, so they compare only between sites with like neighbours, and to about 0.03 electron. In our tests an imbalance of under 0.2 electron followed the gradient poorly. In a few test crystals an s electron was worth about +3.6 mm/s of shift, and a p electron −0.4."]}, "run_times": {"this_property": ["r²SCAN single point with electric field gradients (18 atoms, 550 k-points): 15 s on 16 vCPUs (AMD EPYC).", "r²SCAN single point with electric field gradients (18 atoms, 252 k-points): 23 s on 4 vCPUs (AMD EPYC).", "r²SCAN single point (18 atoms, 252 k-points): 50 s on 4 vCPUs (AMD EPYC).", "Together these used 8.9 vCPU-minutes."]}}